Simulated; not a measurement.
{"formula": "Mg6Rh5Cu", "space_group": "Immm", "property": "Bader charges", "method": {"name": "r²SCAN, with Bader's analysis of the density", "program": "our DFT code", "known_error": "In our tests on over 100 crystals, our DFT code's and VASP's mean charges of an element differed by 0.01 e in the median, and by about 0.3 e at most, in perchlorates, where our DFT code's match a calculation with all the electrons."}, "notes": ["Sites are numbered by element in the order of the structure's list, and are given only where an element's atoms differ by 0.05 e or more.", "A Bader charge is not an oxidation state: in a salt it's usually smaller, and in an alloy it also counts how the atoms share the space.", "Our own script averages the atoms' charges, and gives any maximum of the density on a bond between two like atoms of a non-metal or metalloid to those atoms.", "Electrons between the atoms, as in an electride, count as an atom's unless the density has a maximum there."], "values": {"mean_charges_e": {"Mg": 1.58, "Rh": -1.72, "Cu": -0.87}, "charges_of_unlike_sites_e": {"Rh1": -1.72, "Rh2": -1.69, "Rh3": -1.75}, "mean_basin_volumes_Å3": {"Mg": 5.2, "Rh": 25.3, "Cu": 19.4}}, "structure": {"cell": {"a": 4.346, "b": 6.244, "c": 13.05}, "sites": [["Mg", "4g", 0, 0.2423, 0], ["Mg", "8l", 0, 0.2538, 0.331], ["Rh", "2b", 0, 0.5, 0.5], ["Rh", "4i", 0, 0, 0.1669], ["Rh", "4j", 0.5, 0, 0.3397], ["Cu", "2c", 0.5, 0.5, 0]], "relaxed_in": "r²SCAN", "starting_structure": "a calculated one from the Alexandria database"}, "ground_state": {"method": "r²SCAN", "program": "our DFT code", "energy_above_hull_meV_per_atom": 0, "magnetic_order": "none"}, "run_times": {"this_property": ["Our DFT code, r²SCAN single point with Bader charges (12 atoms, 480 k-points): 38 s on 4 vCPUs (AMD EPYC)."]}}